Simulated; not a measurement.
{"formula": "CrFe14Si", "space_group": "Cmmm", "property": "relaxed structure and formation energy", "method": {"name": "r²SCAN", "program": "dft", "known_error": "On magnetic metals in our tests, it missed measured formation enthalpies by 0.08 eV per atom and volumes by 2% on average. Its competing phases and elements may have used any of our builds. Put on one zero, their energies agreed within 0.13 meV per atom in nine of ten, but about one magnetic run in fifty ended in another state."}, "notes": ["A learned potential took the relaxation's first steps, and DFT finished it. No distortion of lower symmetry was looked for, except any that an order of spins or orbitals brings, so the crystal may be unstable against one.", "The hull is built from a list of measured and predicted phases of these elements, in the same method. Most of those were relaxed by a learned potential and then loosely by DFT, which in a few left the potential's cell as it was.", "In our tests the cohesive energies of 22 transition metals missed by 0.4 eV per atom on average, and a compound carries its elements' errors in proportion.", "The states at the Fermi level are averaged over about 0.1 eV.", "A label such as Fe1 counts that element's sites, in the structure's order.", "Our list of phases has no other structure of this formula, so none was compared.", "r²SCAN puts the magnetic metals Cr, Fe and Co too low in energy beside many of their compounds, so one that has been made can seem unstable, most of all where that element is among its competing phases. In our tests, the formation energies of CoSb, Co₂P, Zr₂Co, HfCo₂, FeGe, FeSi and Cr₃Si lay about 0.1 to 0.2 eV per atom above measured ones, but those of Pt's alloys with Cr or Fe (CrPt₃, FePt, FePt₃ and Fe₃Pt) lay about as far below.", "r²SCAN can give a metal moments that are too large, or that the real one lacks, and can choose the wrong order."], "values": {"formation_energy_eV_per_atom": -0.029, "energy_above_hull_meV_per_atom": 38, "cohesive_energy_eV_per_atom": 4.62, "band_gap_eV": 0.0, "states_at_fermi_level_per_eV_per_atom": 0.58, "unenhanced_sommerfeld_coefficient_mJ_per_K2_per_mol_of_atoms": 1.36, "density_g_per_cm3": 7.63, "volume_Å3_per_atom": 11.73, "magnetic_order": "ferrimagnetic", "kind_of_order_is_decided_in_this_method": true, "net_moment_μB_per_formula_unit": 33.01, "dimensions_of_bonding": 3, "is_polar": false, "nearest_neighbours_Å": {"Fe–Fe": 2.45, "Cr–Fe": 2.48, "Fe–Si": 2.48}, "neighbours": {"Cr": "12 Fe (4 at 2.48, 4 at 2.49 and 4 at 2.83 Å) and 2 Si at 2.94 Å", "Fe1, Fe2 and Fe4": "14 Fe (8 at 2.46 to 2.50 and 6 at 2.81 to 2.94 Å)", "Fe3": "10 Fe (4 at 2.45, 4 at 2.84 and 2 at 2.94 Å), 2 Cr at 2.48 Å and 2 Si at 2.48 Å", "Fe5": "12 Fe (8 at 2.45 to 2.50 and 4 at 2.83 to 2.94 Å), 1 Si at 2.78 Å and 1 Cr at 2.83 Å", "Fe6": "12 Fe (6 at 2.46 to 2.50 and 6 at 2.81 to 2.94 Å), 1 Cr at 2.49 Å and 1 Si at 2.49 Å", "Si": "12 Fe (4 at 2.48, 4 at 2.49 and 4 at 2.78 Å) and 2 Cr at 2.94 Å"}, "lowest_mixture_of_other_formulas": [{"formula": "Fe13Si", "space_group": "P2/m", "share_of_atoms": 0.656, "formation_energy_eV_per_atom": -0.077, "structure_is_from": "our own calculations"}, {"formula": "Fe17Si", "space_group": "C2/m", "share_of_atoms": 0.281, "formation_energy_eV_per_atom": -0.06, "structure_is_from": "our own calculations"}, {"formula": "Cr", "share_of_atoms": 0.062}], "energy_above_that_mixture_meV_per_atom": 38}, "structure": {"cell": {"a": 5.877, "b": 7.997, "c": 7.985}, "sites": [["Cr", "2a", 0, 0, 0], ["Fe", "2c", 0.5, 0, 0.5], ["Fe", "2d", 0, 0, 0.5], ["Fe", "4e", 0.25, 0.25, 0], ["Fe", "4f", 0.25, 0.25, 0.5], ["Fe", "8n", 0, 0.2536, 0.2463], ["Fe", "8o", 0.2495, 0, 0.2523], ["Si", "2b", 0.5, 0, 0]], "relaxed_in": "r²SCAN", "before_relaxation": {"source": "a calculated one from the Alexandria database", "space_group": "Cmmm", "cell": {"a": 5.738, "b": 7.962, "c": 7.96}, "sites": [["Cr", "2a", 0, 0, 0], ["Fe", "2c", 0.5, 0, 0.5], ["Fe", "2d", 0, 0, 0.5], ["Fe", "4e", 0.25, 0.25, 0], ["Fe", "4f", 0.25, 0.25, 0.5], ["Fe", "8n", 0, 0.2517, 0.2487], ["Fe", "8o", 0.2493, 0, 0.2481], ["Si", "2b", 0.5, 0, 0]]}}, "notes_on_the_results": {"notes": ["The formation energy is relative to antiferromagnetic bcc Cr, ferromagnetic bcc Fe and diamond Si.", "The relaxed crystal is itself among the listed phases, one from Alexandria."]}, "run_times": {"relaxation_and_ground_state": ["The learned potential PET-OMat, first guess at the structure, which DFT may not use (16 atoms): 9 s on 4 vCPUs (AMD EPYC).", "r²SCAN single point (16 atoms, 48 k-points, spin-polarised): 66 s on 4 vCPUs (AMD EPYC).", "r²SCAN single point, 2 runs (16 atoms, 256 k-points, spin-polarised, light settings): 64 s to 3.3 min each on 16 vCPUs (AMD EPYC).", "r²SCAN relaxation, 3 runs (16 atoms, spin-polarised): from 35 s (240 k-points, 6 steps) to 96 s (240 k-points, 13 steps) on 16 vCPUs (AMD EPYC), summing to 3.3 min.", "r²SCAN single point (16 atoms, 256 k-points, light settings): 26 s on 4 vCPUs (AMD EPYC).", "r²SCAN single point, 87 runs (16 atoms, spin-polarised): from 11 s to 1.7 min (both of those: 256 k-points, light settings) on 16 vCPUs, summing to 41 min.", "r²SCAN single point with band energies (16 atoms, 1,152 k-points, bands at 200 k-points, spin-polarised): 71 s on 16 vCPUs (AMD EPYC).", "Together these used 13 vCPU-hours."]}}